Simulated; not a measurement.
{"formula": "GaAlTe2", "space_group": "P-6m2", "property": "Seebeck coefficient against doping and temperature", "of": {"carriers": "holes"}, "method": {"name": "Boltzmann equation at a constant relaxation time, on r²SCAN's bands with spin–orbit coupling and without rVV10", "program": "The DFT code and BoltzTraP2 26.3.1", "known_error": "In our tests on 18 doped crystals with gaps under 1 eV in r²SCAN, it missed 76 measured coefficients by 24 μV/K in the median, and nine in ten by under 100. Our checks add no k-points between the lines that a note describes, so a value can occasionally be off by several times what they show, above all where many bands cross near an edge, as in a supercell."}, "notes": ["Each mass is that of one parabolic band with as many holes and the same conductivity or Seebeck coefficient. Those are of the holes alone, and count the undoped crystal's own among them.", "The values without an axis are for grains of all orientations side by side.", "While one sign of carrier conducts, the coefficient depends on how the relaxation time changes with energy, and not on its length. The second set of values has scattering in proportion to the density of states, which in doped crystals missed measurements by more, nearly always falling short, and sometimes had the wrong sign.", "The highest power factor is sought among the dopings of 10¹⁷ to 10²¹ per cm³ that give the coefficient the carriers' own sign, and leave the Fermi level within 0.5 eV of the gap.", "Doping only moves the Fermi level in the static crystal's bands, which is crude at 10²¹ per cm³. Phonon drag and polarons are left out, and whether the crystal can be so doped or so heated isn't calculated.", "The remaining notes are on the crystal's structure and ground state.", "Without spin–orbit coupling, a narrow gap in r²SCAN+rVV10 of a compound of Sb, Te, Hg or Tl can be too wide as well as too narrow."], "caution": "Some of these results are doubtful; see the notes after them.", "structure": {"cell": {"a": 4.076, "c": 17.142}, "sites": [["Ga", "2g", 0, 0, 0.0708], ["Al", "2h", "1/3", "2/3", 0.4253], ["Te", "2g", 0, 0, 0.3513], ["Te", "2i", "2/3", "1/3", 0.144]], "relaxed_in": "r²SCAN+rVV10", "starting_structure": "a calculated one, made by putting other elements into a structure from the Materials Project or the Crystallography Open Database and relaxing it with the learned potential PET-OMat"}, "values": {"net_doping_per_cm3": [1e+18, 1e+19, 1e+20, 1e+21], "seebeck_coefficient_microvolt_per_K": {"300 K": [385, 198, 66, null], "600 K": [481, 288, 120, null], "900 K": [326, 339, 161, null]}, "seebeck_coefficient_with_scattering_by_density_of_states_microvolt_per_K": {"300 K": [329, 146, 35, null], "600 K": [422, 230, 74, null], "900 K": [388, 281, 108, null]}, "seebeck_coefficient_by_axis_microvolt_per_K": {"a": {"300 K": [386, 200, 72, null], "600 K": [488, 297, 132, null], "900 K": [71, 348, 180, null]}, "c": {"300 K": [384, 197, 63, null], "600 K": [478, 284, 115, null], "900 K": [489, 335, 153, null]}}, "conductivity_over_relaxation_time_1e18_per_ohm_m_s": {"300 K": [0.085, 0.82, 6.9, null], "600 K": [0.075, 0.74, 6.6, null], "900 K": [0.1, 0.67, 6.2, null]}, "conductivity_over_relaxation_time_by_axis_1e18_per_ohm_m_s": {"a": {"300 K": [0.034, 0.33, 2.9, null], "600 K": [0.031, 0.31, 2.9, null], "900 K": [0.059, 0.3, 2.9, null]}, "c": {"300 K": [0.19, 1.8, 15, null], "600 K": [0.16, 1.6, 14, null], "900 K": [0.19, 1.4, 13, null]}}, "undoped_seebeck_coefficient_microvolt_per_K": {"600 K": 34, "900 K": 6}, "undoped_seebeck_coefficient_with_scattering_by_density_of_states_microvolt_per_K": {"600 K": 417, "900 K": 257}, "undoped_seebeck_coefficient_by_axis_microvolt_per_K": {"a": {"600 K": -439, "900 K": -330}, "c": {"600 K": 645, "900 K": 477}}, "undoped_conductivity_over_relaxation_time_1e18_per_ohm_m_s": {"600 K": 0.0036, "900 K": 0.073}, "undoped_conductivity_over_relaxation_time_by_axis_1e18_per_ohm_m_s": {"a": {"600 K": 0.003, "900 K": 0.064}, "c": {"600 K": 0.0047, "900 K": 0.091}}, "undoped_carriers_of_each_sign_per_cm3": {"600 K": 2.6e+16, "900 K": 5.8e+17}, "fermi_level_below_the_valence_band_top_eV": {"300 K": [-0.05, 0.02, 0.16, null], "600 K": [-0.16, -0.03, 0.14, null], "900 K": [-0.28, -0.11, 0.11, null]}, "conductivity_mass_in_electron_masses": {"300 K": [0.33, 0.34, 0.41, null], "600 K": [0.38, 0.38, 0.43, null], "900 K": [0.42, 0.42, 0.46, null]}, "seebeck_mass_in_electron_masses": {"300 K": [0.43, 0.44, 0.48, null], "600 K": [0.46, 0.46, 0.49, null], "900 K": [0.47, 0.48, 0.49, null]}, "highest_power_factor_over_relaxation_time_1e10_W_per_m_K2_s": {"300 K": 3.6, "600 K": 9.6, "900 K": 16}, "doping_at_that_power_factor_per_cm3": {"300 K": 3e+19, "600 K": 7e+19, "900 K": 1e+20}, "seebeck_coefficient_at_that_power_factor_microvolt_per_K": {"300 K": 130, "600 K": 139, "900 K": 151}, "gap_of_these_bands_eV": 0.77}, "ground_state": {"method": "r²SCAN+rVV10", "program": "dft", "energy_above_hull_meV_per_atom": 14, "magnetic_order": "none"}, "notes_on_the_results": {"notes": ["The undoped crystal's own electrons and holes change the coefficient by 10 μV/K or more up to 10¹⁸ per cm³ at 900 K, and the second set's often at heavier doping and lower temperature too. Those values hang on the gap, and on giving electrons and holes the same relaxation time. r²SCAN usually makes a gap too narrow. HSE06 gives these bands a gap of 1.10 eV.", "The bands have a gap of 0.77 eV, against a gap of 0.85 eV without spin–orbit coupling.", "The sums count the calculated bands' states within 1.2 eV of the band edges, with BoltzTraP2's limit on the Fermi function's argument (fd._FD_XMAX) set to 60. For the second set, our script finds the mean squared velocity at each energy in bins of 0.005 meV, on up to eight randomly shifted k-meshes.", "BoltzTraP2 interpolated the bands from 193 k-points that symmetry leaves distinct, and misses further points near the edges by about 2 meV. The crystal's lattice planes lie up to 17.1 Å apart, so each k-point near a band edge was put on a line of 12 across the zone, at right angles to those planes. As a check, the sums were repeated with lines of half as many, and with a Fourier series that is smoother from one line to the next, each time with other random shifts. That changes the given tables of Seebeck coefficients and conductivities by 2% or less, with a coefficient's size taken as at least 86 μV/K and at most 500.", "The undoped values hang on the gap, and the coefficient above all on the assumption that electrons and holes have the same relaxation time. At 600 K they hold only for a perfect crystal, since a real one's defects can outnumber so few carriers. At 300 K so few carriers cross the gap that they aren't given.", "A null Seebeck coefficient at one doping is where the Fermi level would lie over 0.5 eV beyond the gap, which wasn't calculated.", "The remaining notes are on the crystal's structure and ground state.", "The crystal lies 14 meV per atom above another structure of this formula, one from our own calculations in space group Cm."]}, "run_times": {"this_property": ["r²SCAN single point, 2 runs (8 atoms): 11 s (72 k-points) and 16 s (243 k-points) on 4 vCPUs (AMD EPYC).", "r²SCAN single point with band energies, 2 runs (8 atoms, 128 k-points): 17 s (bands at 18 k-points) and 32 s (bands at 79 k-points) on 4 vCPUs (AMD EPYC).", "r²SCAN+SOC single point with band energies, 3 runs (8 atoms, 98 k-points): from 13 s (bands at 24 k-points) to 22 s (bands at 68 k-points) on 16 vCPUs (AMD EPYC), summing to 56 s.", "r²SCAN+SOC single point with band energies (8 atoms, 98 k-points, bands at 96 k-points): 3.8 min on 4 vCPUs (Intel Xeon).", "BoltzTraP2, band interpolation and Boltzmann transport, 3 runs (8 atoms, 18 bands): from 19 s to 23 s (both of those: 193 irreducible k-points) on 4 vCPUs (AMD EPYC), summing to 62 s.", "Together these used 39 vCPU-minutes."]}}